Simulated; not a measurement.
{"material": "amorphous Si₉₅B₅ oxynitride with 20% N", "nominal_atomic_percent": {"B": 1.79, "N": 12.85, "O": 51.38, "Si": 33.98}, "how_its_cells_were_made": "The learned potential PET-MAD-S 1.6 cooled 6 melts of about 99 atoms (starting temperature 4200 to 4500 K) at 120 K/ps, with its pressure corrected to DFT's, to 45% of their starting temperature, and then to 300 K in a few ps. VASP, in r²SCAN+rVV10 without spin, then relaxed each glass's atoms and volume at 0 K. Springs kept the hot anions from pairing. So fast a quench leaves more disorder than a real glass has, and the composition may really crystallise or unmix.", "cell": "Number 3 of 6. One cell's values scatter about the glass's.", "atoms_in_the_cell": {"B": 2, "N": 12, "O": 49, "Si": 32}, "structure": {"method": "A learned potential's quench, last relaxed in r²SCAN+rVV10 by our DFT code.", "cubic_cell_side_angstrom": 10.968, "positions_angstrom": {"B": [[6.38, 1.4, 5.37], [6.61, 10.09, 1.5]], "N": [[10.07, 7.93, 1.37], [3.35, 9.26, 0.55], [4.5, 7.77, 2.12], [0.96, 5.09, 10.24], [0.82, 2.17, 10.55], [2.61, 0.8, 1.1], [3.56, 5.06, 9.16], [6.75, 1.41, 6.77], [2.82, 3.85, 0.82], [5.21, 0.66, 4.85], [0.14, 6.76, 3.95], [7.2, 3.25, 9.16]], "O": [[7.03, 2.2, 4.48], [5.03, 5.88, 4.27], [6.74, 6.38, 2.53], [2.84, 1.6, 3.81], [1.25, 6.07, 7.7], [4.27, 7.1, 7.47], [0.67, 5.43, 1.84], [7.37, 8.99, 1.81], [8.96, 2.21, 7.85], [9.05, 3.94, 4.64], [2.99, 10.07, 3.12], [0.23, 10.33, 7.52], [10.23, 0.01, 5.04], [4.7, 3.28, 3.13], [6.19, 9.81, 6.56], [2.68, 5.17, 3.7], [9.14, 9.66, 10.58], [5.43, 10.35, 2.13], [9.41, 10.37, 2.53], [8.87, 1.28, 10.36], [4.67, 7.34, 10.16], [8.72, 6.39, 5.53], [3.77, 9.27, 5.87], [0.26, 8.5, 9.57], [9.18, 5.66, 2.35], [9.86, 4.74, 7.07], [2.61, 6.59, 0.6], [5.4, 4.25, 10.93], [6.99, 10.94, 0.53], [7.55, 3.75, 2.45], [1.06, 3.75, 8.18], [7.38, 4.16, 6.58], [1.01, 4.74, 5.52], [9.71, 3.77, 9.86], [8.66, 10.3, 6.93], [5.68, 8.55, 4.29], [2.14, 8.54, 7.73], [0.69, 0.6, 3.0], [3.6, 2.36, 10.02], [6.19, 5.73, 8.89], [2.01, 10.49, 9.48], [7.65, 5.24, 0.23], [7.19, 10.69, 8.96], [9.32, 1.83, 3.25], [0.69, 9.94, 0.68], [4.08, 3.4, 5.36], [8.85, 8.18, 3.77], [2.42, 7.07, 5.49], [10.31, 8.47, 5.96]], "Si": [[4.14, 4.52, 4.1], [4.09, 9.45, 2.09], [1.91, 5.2, 8.89], [6.68, 4.64, 10.02], [1.14, 9.48, 8.56], [1.58, 5.99, 4.6], [10.54, 6.5, 2.31], [8.91, 8.86, 2.32], [5.18, 9.83, 5.29], [0.47, 4.79, 7.0], [10.55, 8.95, 0.04], [5.53, 7.16, 3.34], [1.8, 5.2, 0.75], [7.45, 2.81, 7.49], [10.15, 0.47, 3.48], [0.32, 3.53, 9.87], [2.16, 10.39, 0.13], [2.34, 2.23, 0.19], [4.69, 6.36, 8.85], [3.93, 3.88, 10.46], [9.78, 7.43, 4.85], [8.07, 10.84, 10.32], [7.71, 5.27, 1.86], [10.12, 10.04, 6.35], [8.71, 4.84, 5.93], [8.23, 2.93, 3.67], [3.15, 7.97, 6.62], [7.2, 10.8, 7.35], [4.28, 2.1, 4.28], [8.75, 2.57, 9.44], [3.81, 7.63, 0.53], [2.26, 0.54, 2.75]]}}, "density": {"method": "The volume that VASP's r²SCAN+rVV10 gave after the learned potential's quench.", "known_error": "It was 4% from the measured density (root mean square) in 45 oxide glasses and dense films.", "g_per_cm3": 2.36}, "thermal_conductivity": {"method": "Calculated by the harmonic theory of Allen and Feldman, in r²SCAN+rVV10 without spin, by our plane-wave PAW DFT code. That relaxed the cell's atoms again at its volume, to 0.003 eV/Å, and found its force constants by perturbation theory, at 500 eV and Γ. They were interpolated to 4×4×4 wavevectors, with the long-ranged forces of the Born charges. A mode's diffusivity sums its couplings to the others by the heat flux, and we gave that sum's delta function a Gaussian's standard deviation of 1.7 meV, which is four spacings of the lower half of the modes. The modes have Bose–Einstein statistics, and the structure is frozen at every temperature. Anharmonicity, the long free paths of sound waves, any electrons' heat and a film's interfaces are left out.", "known_error": "It usually reads low, and it failed its check on films. For about 55 bulk oxide glasses at room temperature, it gave a median 0.8 of the measured value, and 0.65 to 1.1 for eight in ten. About a quarter of those were measured as diffusivities, which we multiplied by our own heat capacities. For 19 oxide and nitride films the median was 0.8 too, but that range was 0.5 to 1.6, and it predicted the changes between one laboratory's films no better than assuming none. In–Zn and In–Ga–Zn oxides read 0.45 to 0.75, and no oxide of Hf or Zr could be checked. Other temperatures are nearly unchecked, and the cold values can be much lower still, as Si₃N₄'s was at 100 K.", "at_300_k_w_per_m_k": 0.928, "along_x_y_and_z_at_300_k_w_per_m_k": [0.902, 0.973, 0.911], "by_temperature_w_per_m_k": {"100 K": 0.427, "150 K": 0.617, "200 K": 0.753, "250 K": 0.853, "300 K": 0.928, "400 K": 1.03, "500 K": 1.1, "600 K": 1.14}}, "dielectric_response": {"method": "Perturbation theory in r²SCAN+rVV10 by our DFT code, on a shifted 2×2×2 mesh, with the ions' part from the harmonic modes at Γ. One soft mode can dominate that part in a cell.", "known_error": "These weren't themselves checked against measurements. In 356 oxide cells both constants were a median 2% above those of a method in VASP, whose static constant erred by about 25% against measured oxides. That one was 1.6 to 1.8 times too high for five of nine films with much La or Zr, and only 0.4 to 0.6 of the four highest measured constants, those of Nb₂O₅, SrTa₂O₆, LaLuO₃ and a bismuth borate.", "electronic_dielectric_constant": 2.44, "static_dielectric_constant": 4.46, "mean_born_charges_e": {"B": 2.14, "N": -1.95, "O": -1.68, "Si": 3.17}}, "run_times": ["r²SCAN+rVV10 relaxation, perturbation theory with a field and Allen–Feldman sums in our DFT code (95 atoms): 447 s on 16 vCPUs (AMD EPYC)."]}